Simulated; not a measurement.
{"defect": "a vacancy of O", "place": "2.0 Å from the electrode's outer plane at interface 2", "stack": "monoclinic ZrO₂(010) between TiN(001) electrodes", "series": ["A vacancy of O (3-fold in the interior), in a stack of monoclinic ZrO₂(010) between TiN(001) electrodes, by its depth", "A vacancy of O at the interface, for monoclinic ZrO₂ between electrodes, by the electrode", "A vacancy of O (4-fold in the interior), in a stack of monoclinic ZrO₂(010) between TiN(001) electrodes, by its depth"], "model": "The clean cell has 288 atoms and an area of 108 Å², with sides of 10.7 and 10.8 Å. It repeats the electrode and the oxide with no vacuum, so it's a shorted capacitor with two interfaces, whose outer planes of metal are 21.6 Å apart. The electrode is 5 atomic planes of rock-salt TiN(001). It's strained by +3.3% and −2.3% in the plane, to fit the oxide, which has r²SCAN's lattice. The oxide has its exact formula, with no further oxygen for the electrode. From interface 1 to 2, its planes of 8 cations have 12, 12, 16, 16, 16, 16, 13 and 11 O atoms before, between and after them. The electrode has drawn O outwards, so that the oxide's outer layers are rebuilt and have O vacancies of their own. The learned potential PET-MAD annealed its faces from 2200 K, with springs that kept the electrode whole and the layers from mixing. r²SCAN took the lowest of 3 such stacks, tried 14 local disturbances on it (none of the last round lowered it by over 0.06 eV), and relaxed its atoms and period. It is one model, and a real interface has many structures. This stack's scavenging energies on an inner site of N are for the electrode's middle plane. ", "method": "Plane-wave PAW DFT, with waves that fade out about a cutoff of 510 eV and end at 561, a shifted 2×2×1 k-mesh and 0.2 eV of Gaussian smearing, extrapolated to none. The meta-GGA r²SCAN relaxed all the atoms. The screened hybrid HSE06, the meta-GGA LAK and the GGA PBEsol are single points on its structures. Each functional's last run had a search for lower electronic states, and a free spin unless a note says otherwise. A hybrid gives the oxide the widest gap of these, and is the least suited to the metal. The learned potential PET-MAD relaxed 8 starts at this site. r²SCAN relaxed 2 of the resulting forms. Before r²SCAN's lowest form was chosen, another learned potential relaxed 64 distortions of the best so far, and r²SCAN relaxed 2 of the new forms that it gave. The lattice is the clean stack's. Every formation energy includes r²SCAN's step to a 4×4×1 mesh, which is −0.04 eV. The oxide's band edges are its bulk's in the same functional, lined up by the potential at its inner atoms. The cell is neutral, so any charge on the defect comes from the electrodes, whose Fermi level sets it. Every value is for this cell's 9.2 × 10¹³ defects per cm², with no correction to a lone defect. Inside the oxide that density favours smaller charges, lowers a positive defect's levels and raises a negative one's. No value has vibrations or temperature.", "known_errors": "Against 10 measured barriers for electrons, in stacks with stoichiometric interfaces, HSE06 was 1.34 eV off on average (42% of their size), mostly too low. That failed our check, as it did no better between like cases than predicting no change. Against 8 measured barriers for electrons, in stacks with oxidised interfaces, HSE06 was 0.80 eV off on average (25% of their size), mostly too low. That failed our check, as it did no better between like cases than predicting no change. A defect's shift of the barrier had the measured sign in 9 of 9 cases in HSE06, as a median over sites, though 7 of those medians were under 0.1 eV. No formation energy or size of a shift was checked. Where this model's barriers differ from a real gate's, a defect inside the oxide can take another charge there, and its energy differs by about its charge times that. In r²SCAN, doubling the cell's area (at one k-point) lowered the formation energies of charged defects inside the oxide by 0.07 to 0.21 eV in HfO₂ (four cases, averaging 3.5% of their mean size) and by 0.4 to 0.5 eV in SiO₂ (three, 23%). It moved two in amorphous Al₂O₃ by −0.1 and +0.7 eV, the second of which had rebuilt the small cell's glass, and two at an interface by up to 0.06 eV. A harder search, from other random starts, agreed within 0.02 eV in 22 of 23 sampled cases, and lowered one O vacancy in a glass by 1.4 eV (23%). Both used only PET-MAD. Further starts from another learned potential lowered 5 of 50 cases by over 0.1 eV, by a median of 0.4 eV (19%) and up to 4.8, and the method says whether this case had those. No search annealed, so a lower form can still be missed, above all in a glass.", "notes": ["In r²SCAN the bonding also changed over 5 Å from the defect (N4–Zr276 and Zr276–O285), which is particular to this model, and the bands' shifts include that dipole.", "In PBEsol the oxide's inner atoms hold a little charge at the Fermi level, in the tails of the electrode's states or in states of their own."], "conventions": "A formation energy exchanges atoms with O₂ molecules. Edges and peaks count from the Fermi level, and the near atoms' places from the defect, with z rising through the oxide from interface 1 to 2. The barrier runs from the Fermi level to the oxide's conduction edge. The bands' shift fades towards a far electrode because the two are shorted. The barrier's shift follows that of the bands back to the nearer interface, and a positive one raises the electrode's effective work function. A peak is one in the density of Kohn–Sham states on the oxide's atoms near the defect, between −5 and +2.8 eV, and isn't a charge transition level. An orbital of both spins that lay wholly on those atoms would count as two states. The energy of moving this site's O atom elsewhere is the vacancy's formation energy plus that of the O in its new place, in a separate cell with r²SCAN's structure, so the two don't interact. A negative scavenging energy means that the electrode's interior would take it. An O that is added at the interface often takes another's site and pushes that one along it or into the oxide, so its energy depends on this model's structure.", "the_site_in_the_clean_stack_in_r²SCAN": [{"atom": "O269", "bonds_angstrom": ["Ti 2.00", "Zr 2.05", "Zr 2.07"], "bader_charge": -1.28}], "formation_energy_eV": {"HSE06": 5.55, "LAK": 5.16, "r²SCAN": 5.46, "PBEsol": 5.28}, "scavenging_energies_eV": {"on an inner site of the electrode's N in its middle plane, which is pushed towards the interface or into it": {"HSE06": 7.15, "LAK": 6.8, "r²SCAN": 6.95, "PBEsol": 6.62}, "in a vacancy of N that the electrode already has": {"HSE06": 1.57, "LAK": 0.69, "r²SCAN": 0.89, "PBEsol": 1.03}}, "moving_its_O_to_the_nearer_interface_eV": {"HSE06": 0.23, "LAK": -0.6, "r²SCAN": -0.17, "PBEsol": 0.05}, "shift_of_that_barrier_eV": {"HSE06": 0.13, "LAK": 0.12, "r²SCAN": 0.1, "PBEsol": 0.08}, "agreement_of_the_functionals": {"formation_energy": "the same sign in all, with a spread of 0.39 eV, or 7% of its mean size", "shift_of_the_barrier": "the same sign in all, with a spread of 0.05 eV, or 47% of its mean size"}, "relaxed_structure": {"r²SCAN": {"bonds_angstrom": {"Ti17": {"N33": 2.05, "N12": 2.07, "N5": 2.07, "N6": 2.15, "N13": 2.18}, "Zr274": {"O286": 1.98, "O258": 2.18, "O262": 2.21, "O282": 2.22, "O270": 2.32, "N6": 2.44}, "Zr277": {"O261": 1.99, "O287": 2.05, "O265": 2.12, "O282": 2.17, "N13": 2.27}}, "distances_across_the_vacancy_angstrom": {"Ti17–Zr277": {"now": 3.17, "clean": 3.18}, "Zr274–Zr277": {"now": 3.21, "clean": 3.28}, "Ti17–Zr274": {"now": 3.28, "clean": 3.36}}, "new_bonds_between_host_atoms_angstrom": {"N4–Zr276": 2.82, "Zr276–O285": 2.52}, "largest_move_of_a_host_atom_angstrom": {"within 5 Å": 0.55, "beyond": 0.39}, "near_atoms_angstrom": {"Zr277": [-0.13, -1.91, -0.37], "Ti17": [0.11, 0.19, 1.99], "O258": [-0.13, 0.43, -1.97], "Zr274": [-1.79, 0.82, -0.61], "O282": [-2.21, -1.34, -0.33], "N13": [-0.25, -1.95, 1.9], "N6": [-1.99, 0.59, 1.81], "O261": [1.82, -2.18, -0.06], "N12": [2.13, -0.26, 1.97], "N5": [0.41, 2.24, 1.96], "O286": [-1.7, 2.72, -0.05], "O265": [-0.02, -2.26, -2.45], "Ti18": [-2.28, -1.58, 1.99], "Ti24": [1.78, -2.36, 2.01], "Ti16": [2.44, 1.82, 2.0], "O262": [-2.57, 0.42, -2.64], "Ti9": [-1.66, 2.7, 1.98], "O287": [-0.53, -3.89, -0.01], "N33": [0.07, 0.13, 4.04], "O270": [-4.09, 0.85, -0.29]}}}, "other_minima_without_the_electronic_search": {"r²SCAN": [{"eV_higher": 0.82}, {"eV_higher": 0.96}]}, "electrons": {"HSE06": {"oxide_edges_nearest_the_defect_in_the_clean_stack_eV": {"valence": -4.67}, "those_edges_as_the_layer_of_defects_shifts_them_eV": {"valence": -4.64, "conduction": 0.57}, "peaks_that_it_adds_in_that_gap": [{"eV": -1.13, "state": "filled", "states_on_the_near_atoms": 0.5, "mostly_on": ["Zr274", "Zr277", "O258"]}], "bader_electrons_gained_by_the_electrode": 0.56, "bader_charges": {"Ti17": 1.68, "Zr274": 2.29, "Zr277": 2.31}, "their_changes_from_the_clean_stack": {"Ti17": -0.32, "Zr274": -0.39, "Zr277": -0.33}, "spin_on_the_near_atoms_muB": 0.17, "shift_of_the_oxide's_bands_eV_by_distance_from_that_interface": {"5 Å": 0.05, "8 Å": 0.1, "11 Å": 0.06, "14 Å": 0.05, "17 Å": 0.02}}, "LAK": {"oxide_edges_nearest_the_defect_in_the_clean_stack_eV": {"valence": -3.91}, "those_edges_as_the_layer_of_defects_shifts_them_eV": {"valence": -3.87, "conduction": 0.41}, "peaks_that_it_adds_in_that_gap": [{"eV": -0.84, "state": "filled", "states_on_the_near_atoms": 0.7, "mostly_on": ["Zr274", "Zr277", "O258"]}], "bader_electrons_gained_by_the_electrode": 0.53, "bader_charges": {"Ti17": 1.71, "Zr274": 2.28, "Zr277": 2.3}, "their_changes_from_the_clean_stack": {"Ti17": -0.3, "Zr274": -0.39}, "spin_on_the_near_atoms_muB": 0.17, "shift_of_the_oxide's_bands_eV_by_distance_from_that_interface": {"5 Å": 0.04, "8 Å": 0.09, "11 Å": 0.05, "14 Å": 0.04, "17 Å": 0.02}}, "r²SCAN": {"oxide_edges_nearest_the_defect_in_the_clean_stack_eV": {"valence": -3.8}, "those_edges_as_the_layer_of_defects_shifts_them_eV": {"valence": -3.78}, "peaks_that_it_adds_in_that_gap": [{"eV": -0.81, "state": "filled", "states_on_the_near_atoms": 0.6, "mostly_on": ["Zr274", "Zr277", "O258"]}], "bader_electrons_gained_by_the_electrode": 0.53, "bader_charges": {"Ti17": 1.65, "Zr274": 2.26, "Zr277": 2.28}, "their_changes_from_the_clean_stack": {"Ti17": -0.3, "Zr274": -0.37, "Zr277": -0.33}, "spin_on_the_near_atoms_muB": 0.16, "shift_of_the_oxide's_bands_eV_by_distance_from_that_interface": {"5 Å": 0.03, "8 Å": 0.08, "11 Å": 0.04, "14 Å": 0.04, "17 Å": 0.02}}, "PBEsol": {"oxide_edges_nearest_the_defect_in_the_clean_stack_eV": {"valence": -3.31}, "those_edges_as_the_layer_of_defects_shifts_them_eV": {"valence": -3.29, "conduction": 0.3}, "peaks_that_it_adds_in_that_gap": [{"eV": -0.23, "state": "at the Fermi level", "states_on_the_near_atoms": 0.5, "mostly_on": ["Zr274", "Zr277", "O258"]}], "bader_electrons_gained_by_the_electrode": 0.53, "bader_charges": {"Ti17": 1.56, "Zr274": 2.18, "Zr277": 2.19}, "their_changes_from_the_clean_stack": {"Ti17": -0.29, "Zr274": -0.33, "Zr277": -0.3}, "spin_on_the_near_atoms_muB": 0.0, "shift_of_the_oxide's_bands_eV_by_distance_from_that_interface": {"5 Å": 0.03, "8 Å": 0.07, "11 Å": 0.03, "14 Å": 0.03, "17 Å": 0.01}}}, "run_times": ["search of the defect's forms with the learned potential PET-MAD, 5 runs (287 to 289 atoms): 121 to 435 s each on 16 vCPUs (AMD EPYC, Intel Xeon).", "relaxation with r²SCAN, 6 runs (287 to 288 atoms): 156 to 1,235 s each on 16 vCPUs (AMD EPYC, Intel Xeon).", "single point with r²SCAN, 11 runs (287 to 289 atoms): 302 to 1,052 s each on 32 vCPUs (AMD EPYC, Intel Xeon).", "relaxation with r²SCAN, 19 runs (288 to 289 atoms): 339 to 1,661 s each on 32 vCPUs (AMD EPYC, Intel Xeon).", "relaxations with a learned potential, and not DFT, 5 runs (287 to 289 atoms): 6 to 18 s each on one shared H100.", "single point with r²SCAN, 2 runs (287 atoms): 1,773 to 2,370 s each on 16 vCPUs (AMD EPYC).", "single point with HSE06, 3 runs (287 to 289 atoms): 236 to 288 s each on one H200.", "single point with LAK, 4 runs (288 to 289 atoms): 827 to 1,252 s each on 32 vCPUs (AMD EPYC, Intel Xeon).", "single point with LAK (287 atoms): 60 s on one H100.", "single point with PBEsol, 4 runs (288 to 289 atoms): 513 to 1,260 s each on 32 vCPUs (AMD EPYC, Intel Xeon).", "single point with PBEsol, 2 runs (287 atoms): 1,407 to 6,628 s each on 16 vCPUs (AMD EPYC, Intel Xeon).", "survey of an interstitial's places with the learned potential PET-MAD, 2 runs (289 atoms): 95 to 163 s each on 16 vCPUs (AMD EPYC, Intel Xeon).", "single point with HSE06, 3 runs (287 to 289 atoms): 289 to 316 s each on one H100.", "single point with LAK (287 atoms): 2,238 s on 16 vCPUs (AMD EPYC)."]}